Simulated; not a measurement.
{"step": "RhCp(CO)2* → RhCp(CO)* + CO*", "covered_by": "(Cp)*, 3 in the cell, or 1.7 a nm²", "abbreviations": {"Cp": "cyclopentadienyl, C5H5"}, "face": "Rh(211)", "about": "Part of a network of reactions for the thermal atomic layer deposition of Rh on itself. The slab was cut from the crystal at rev-vdW-DF2's lattice (a = 3.811 Å), and is 8.4 Å thick, with its lowest 50% of atoms held. It has (111) terraces three atoms wide, between (100) steps. In rev-vdW-DF2's tests of this slab with Cl, CO and an adatom, a finer k-mesh than the energies' moved an energy of adsorption by up to 0.02 eV (1.3%), a wider cell (where the site was the same) by 0.006 eV (0.4%), and more held layers by 0.03 eV (1.7%), where the percentages are of those energies' mean size. The clean slab has no moment in rev-vdW-DF2, but r²SCAN+rVV10 has a magnetic state that is 2 meV an atom lower, which isn't used.", "method": "Plane-wave PAW DFT in our DFT code. rev-vdW-DF2 made the structures and vibrations, from starts that learned potentials proposed, and r²SCAN+rVV10, optB88-vdW and RPBE are single points on those structures. optB88-vdW is close kin to rev-vdW-DF2, so their agreement shows little. RPBE has no dispersion, so it binds large fragments too weakly, to the slab and to each other. A star marks what is adsorbed. Energies are electronic, with no zero-point energy unless they say so. PET-MAD ran with D3 dispersion. The slab is Rh120, with its lowest 60 atoms held, in a cell of 1.78 nm² by 25 Å, with a dipole correction. Its k-mesh is 2×2 shifted for structures and 2×2 shifted for energies, which are extrapolated from a Gaussian smearing of 0.2 eV. Each energy had a search for lower electronic states. rev-vdW-DF2's also tested for a magnet, and the other methods have spin only where it found one. In a bond or a structure the slab's atoms are marked (s) and the layer's (l), and z is from the slab's highest atom under the layer alone. Atoms count as bonded within 1.22 times the sum of their covalent radii plus 0.1 Å, and hollows of different stacking aren't told apart. Wavenumbers are with the slab held still, so by the reduced mass the stretch of a bond to one of its atoms is too low, by up to about half where that atom is much the lighter. The layer is held still too, so the stretch of a heavy atom's bond to one of its light atoms can be several times too low. The layer's copies are spectators, and whatever the equation names is added to them. Every structure has that same count, which stay whole on the slab but are arranged anew, and its energy is taken against the layer alone, as its own search arranged it, which needn't be the lowest way. What is added can squeeze the spectators into the rest of a small cell, which can cost more than on a wide face at this coverage. Only a metal atom that is added, bare or in a complex, may bond to spectators, and not if one of its ligands is their like. Any other bond to one counts as another species, and so as another step. Whether such a layer would form, or last at a process's temperature, isn't tested here. Each reactant and product is at its lowest found, in a cell of its own with the whole layer. But RhCp(CO)2* was sought by landing the free molecule, so a lower form may lie behind a barrier. A path may pass through such a form, and the values still count from the given one.", "the_layer_alone_in_rev-vdW-DF2": {"copies_by_their_bonds": {"C to 1 Rh (×5)": 3}}, "search": "The learned potential PET-MAD began 18 scans and 40 guesses with the bonds half made, tried tops in 64 further arrangements of the spectators, and refined the lowest. A further search put DFT's top on the clean face among the spectators. DFT tried only the lowest few paths, and a lower one may exist. Moves between sites, of the spectators too, are taken to be faster than the step.", "known_errors": ["Against 15 barriers of small molecules on Ru, Rh, Ir and NiAl, derived from measurements (three are those of functionals that match molecular beams, one of them RPBE), the mean absolute error was 0.41 eV (46% of the mean size) in rev-vdW-DF2, 0.50 (55%) in r²SCAN+rVV10, 0.35 (39%) in optB88-vdW and 0.16 (18%) in RPBE. On average rev-vdW-DF2 put the 7 from the gas 0.56 eV (77%) too low, the 5 splittings on the surface 0.29 eV (31%) too low and the 3 recombinations 0.28 eV (22%) too high. In rev-vdW-DF2, 29 differences between them of over 0.2 eV (0.87 on average) were 58% off, and 86% had the right sign. So rev-vdW-DF2 missed our pass mark (0.2 eV and 25%, with differences under 50% off and 85% right in sign). RPBE met it. Trends between faces are barely tested. No measured case had a halogen, a precursor or a large ligand, or was on Mo or a silicide.", "In all 26 whole reactions that were checked against tabulated enthalpies (of metal halides, carbonyls and RuO₄), all four methods put the way from the gaseous precursor to the film too far uphill, by a mean 1.6 to 1.9 eV a molecule (47% to 57% of the mean size). Their spread doesn't show this error, and how it's shared among the steps is unknown.", "That check is of clean faces. Among spectators only two values were checked, water's binding among O on Ru and CO's barrier to burning among O on Rh (with 0.44 of a layer, against the measured 0.5), and the mean absolute error was 0.18 eV (20% of the mean size) in rev-vdW-DF2, 0.33 (37%) in r²SCAN+rVV10, 0.18 (21%) in optB88-vdW and 0.27 (30%) in RPBE. These are too few for a pass.", "A lower arrangement may exist. A fragment that is no step's reactant has seldom had such a start.", "Of 161 random states and tops on covered faces, a search twice as long from another seed found one lower by over 0.1 eV for 29 (18%), by 1.12 eV at most, and only a higher one for 25. It found one for 1 of the 2 that had none.", "In 14 random cases with no spin in the narrower cells, VASP's r²SCAN+rVV10 gave the saddles' heights over their two ends within 0.008 eV of this program's on average (1.0% of their mean size), and 0.04 eV at worst."], "outcome": "The top is a saddle that was converged on DFT's forces, with a negative curvature along its mode. DFT relaxations from its two sides gave the structures before and after it. Those could stop at 0.05 eV/Å, so either may be a shelf and no true minimum.", "top_above_the_reactants_eV": {"covered": {"rev-vdW-DF2": 0.22, "r²SCAN+rVV10": 0.23, "optB88-vdW": 0.16, "RPBE": 0.15, "range": "0.08 eV, 42% of their mean size (0.07 eV without RPBE)"}, "clean": {"rev-vdW-DF2": 0.18, "r²SCAN+rVV10": 0.18, "optB88-vdW": 0.16, "RPBE": 0.13}}, "top_above_the_free_molecule_eV": {"covered": {"rev-vdW-DF2": -3.95, "r²SCAN+rVV10": -4.56, "optB88-vdW": -3.85, "RPBE": -1.12, "range": "3.44 eV, 102% of their mean size (0.71 eV without RPBE)", "signs": "agree"}, "clean": {"rev-vdW-DF2": -4.62, "r²SCAN+rVV10": -5.2, "optB88-vdW": -4.48, "RPBE": -2.45}}, "rise_of_the_top_from_the_clean_face_eV": {"rev-vdW-DF2": 0.67, "r²SCAN+rVV10": 0.64, "optB88-vdW": 0.63, "RPBE": 1.33, "range": "0.70 eV, 86% of their mean size (0.04 eV without RPBE)", "signs": "agree"}, "entrance": "PET-MAD pressed the molecule through the layer onto the slab and lifted it off in several ways, and DFT relaxed only the highest point of the lowest one or two, with the height of its centre held and springs that keep its bonds from stretching far, which can raise it. A point whose layer then moved by over 0.8 Å is passed over, so the easiest way in may be lower. It lay 4.5 Å from the slab, and at -0.21 eV against the free molecule in rev-vdW-DF2. So no clear barrier over the gas was seen, but the potential may hide one further in.", "rates": {"about": "By transition-state theory, at kT/h over the highest in free energy of the top and the two sides, with no tunnelling, diffusion or count of equivalent paths. Where two fragments meet, a constant is per site, and is to be multiplied by both coverages. The adsorbate's atoms vibrate harmonically on a rigid slab, with imaginary modes and those under 50 cm⁻¹ raised to that, which understates the entropy of what is loosely bound. They leave out the layer's own vibrations and the entropy of its arrangements. The products apart have no energy here, so no rise to them is counted.", "°C": [200, 300, 400], "forward": {"rev-vdW-DF2_zero_point_change_to_the_top_eV": 0.03, "rev-vdW-DF2_prefactor_over_the_top_at_300_°C_per_s": "9.4e+12", "log10_rate_constant_per_s": {"rev-vdW-DF2": [10.3, 10.8, 11.1], "r²SCAN+rVV10": [10.2, 10.7, 11.1], "optB88-vdW": [11.0, 11.4, 11.6], "RPBE": [11.0, 11.4, 11.6], "range": [0.8, 0.7, 0.5], "range_without_RPBE": [0.8, 0.7, 0.5]}}, "from_the_gas": {"about": "Of an ideal gas that is trapped at every collision, and then either leaves or takes this step, on 15 sites a nm². It assumes a free way to where the path begins, which may be a ready hole in the layer, so the real chance may be orders of magnitude lower.", "collisions_per_site_and_s_at_10_Pa": [5400.0, 4900.0, 4500.0], "log10_chance_per_collision_if_the_way_in_is_free": {"rev-vdW-DF2": [0.0, 0.0, 0.0], "r²SCAN+rVV10": [0.0, 0.0, 0.0], "optB88-vdW": [0.0, 0.0, 0.0], "RPBE": [0.0, 0.0, 0.0], "range": [0.0, 0.0, 0.0], "range_without_RPBE": [0.0, 0.0, 0.0]}}}, "in_rev-vdW-DF2": {"apart": {"RhCp(CO)2*": "Rh to 5 Rh; C to 1 Rh (×7)"}, "along_the_path": {"before": {"eV_against_the_top_on_the_structures_mesh": -0.03, "parting_Rh1–C14_Å": 2.11, "bonded": "Rh to 4 Rh; C to 1 Rh (×5)"}, "top": {"eV_against_the_top_on_the_structures_mesh": 0.0, "parting_Rh1–C14_Å": 2.35, "bonded": "Rh to 5 Rh; C to 1 Rh (×5)"}, "after": {"eV_against_the_top_on_the_structures_mesh": -0.4, "parting_Rh1–C14_Å": 3.51, "bonded": "Rh to 5 Rh; C to 1 Rh (×5)"}}, "at_the_top": {"bonds_to_the_slab_Å": {"Rh1–Rh(s)": [2.56, 2.61, 2.64, 3.0, 3.02], "C2–Rh(s)": [2.11], "C8–Rh(s)": [2.24], "C10–Rh(s)": [2.19], "C12–Rh(s)": [2.06], "C14–Rh(s)": [1.91]}, "own_bonds_Å": {"Rh1–C4": 2.23, "C2–C4": 1.48, "Rh1–C6": 2.16, "C4–C6": 1.43, "C6–C8": 1.47, "C2–C10": 1.48, "C8–C10": 1.43, "Rh1–C12": 1.96, "C12–O13": 1.19, "Rh1–C14": 2.35, "C14–O15": 1.18}, "bader_charge_e": -0.48, "bader_charges_e": {"Rh1": 0.29, "C2": -0.09, "C4": -0.09, "C6": -0.08, "C8": -0.09, "C10": -0.09, "C12": 0.8, "O13": -1.14, "C14": 0.86, "O15": -1.12}, "work_function_eV": {"the_layer_alone": 4.18, "with_it": 4.21}, "wavenumbers_cm-1": "142i 49 60 83 115 126 145 170 189 203 260 318 339 375 383 404 413 430 464 576 590 742 764 771 787 806 869 897 930 944 993 1023 1046 1221 1250 1303 1337 1375 1738 1801 3023 3079 3106 3121 3130", "to_the_nearest_spectators_Å": ["H11–H(l) 2.04", "H3–H(l) 2.05", "O13–H(l) 2.40"], "structure_Å": "Rh1 0.00 0.00 0.85; C2 -2.14 -1.75 2.07; H3 -2.49 -2.69 2.51; C4 -0.85 -1.19 2.53; H5 -0.06 -1.81 2.97; C6 -0.99 0.21 2.76; H7 -0.37 0.82 3.41; C8 -2.35 0.59 2.34; H9 -2.81 1.53 2.64; C10 -3.06 -0.60 1.98; H11 -4.14 -0.72 2.06; C12 1.80 -0.57 1.35; O13 2.42 -0.98 2.27; C14 0.70 2.22 1.19; O15 0.48 2.73 2.23; Rh(s) -0.33 0.79 -1.57; Rh(s) 0.27 -1.87 -1.47; Rh(s) 2.13 -0.17 -0.65; Rh(s) -1.87 -2.24 0.03; Rh(s) -2.50 0.40 0.12; Rh(s) 1.46 2.49 -0.54; H(l) -5.99 -1.16 1.33; H(l) -3.23 -4.55 2.05; H(l) 3.35 -3.19 2.09"}}, "doubts": ["Some of these results are doubtful; see the notes after them."], "notes_on_the_results": {"doubts": ["RhCp(CO)2* has a ring that lies on the surface, and holds its Rh by only one carbon, so it's well on the way to splitting.", "RhCp(CO)2* on the clean face is 0.55 eV higher in rev-vdW-DF2 in the lowest pose found with no bond past the usual limit.", "On PET-MAD 20 of 112 starts of RhCp(CO)2* on the clean face broke up, so it may split as it lands. Its state is only the lowest that stayed whole."]}, "run_times": ["a search for a fragment's layers with the learned potential PET-MAD (220 atoms): 8,551 s on 16 vCPUs (AMD EPYC).", "anneals by molecular dynamics, and relaxations with a learned potential, and not DFT (150 atoms): 144 s on one shared H100.", "relaxations with a learned potential, and not DFT (150 atoms): 2 s on one shared H100.", "rev-vdW-DF2 relaxation of a slab in our DFT code, 5 runs (150 atoms): 359 to 1,028 s each on 16 vCPUs (AMD EPYC).", "rev-vdW-DF2 single point on a slab in our DFT code, with a search for lower electronic states, 4 runs (150 to 165 atoms): 117 to 879 s each on 16 vCPUs (AMD EPYC, Intel Xeon).", "a search for a fragment's poses with the learned potential PET-MAD (135 atoms): 2,460 s on 16 vCPUs (AMD EPYC).", "a search for a step's saddles with the learned potential PET-MAD, 3 runs (135 to 165 atoms): 1,279 to 2,345 s each on 16 vCPUs (AMD EPYC, Intel Xeon).", "a search for a fragment's poses among spectators with the learned potential PET-MAD (165 atoms): 2,240 s on 16 vCPUs (Intel Xeon).", "rev-vdW-DF2 search for a saddle and its ends in our DFT code, with the learned potential PET-MAD choosing the steps, 3 runs (165 atoms): 1,012 to 3,747 s each on 16 vCPUs (AMD EPYC, Intel Xeon).", "r²SCAN+rVV10 single point on a slab in our DFT code, with a search for lower electronic states, 2 runs (150 to 165 atoms): 335 to 939 s each on 16 vCPUs (AMD EPYC, Intel Xeon).", "optB88-vdW single point on a slab in our DFT code, with a search for lower electronic states, 2 runs (150 to 165 atoms): 115 to 198 s each on 16 vCPUs (AMD EPYC, Intel Xeon).", "RPBE single point on a slab in our DFT code, with a search for lower electronic states, 2 runs (150 to 165 atoms): 78 to 98 s each on 16 vCPUs (AMD EPYC).", "rev-vdW-DF2 force constants of an adsorbate by finite differences in our DFT code, 3 runs (165 atoms): 1,848 to 6,131 s each on 16 vCPUs (AMD EPYC, Intel Xeon)."]}